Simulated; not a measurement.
{"formula": "YMn6As4", "space_group": "P-6m2", "property": "orbital make-up of the electronic states", "method": {"name": "r²SCAN, with Löwdin's projections of the states", "program": "our DFT code", "known_error": "In our tests on 61 crystals, our DFT code and VASP agreed within 0.05 eV on a centre and 1 point on a share nine times in ten, but another choice of orbitals often changes a share by 10 to 60% of itself, and typically moves a centre by 0.1 eV, or by 0.3 for an early metal's d and 0.7 for a metal's p."}, "notes": ["Our DFT code projects the states on free atoms' orbitals, made orthogonal by Löwdin's method, and our own script averages over energy, so counts and shares are approximate.", "A shell's centre is the mean energy of the middle 80% of its filled states, over all its element's atoms, and its marks are the means around their 10% and 90% points. Its count includes its share of the bonds, so a formally empty shell has one too.", "Energies are from the Fermi level, and states are counted down to −12 eV, or −17 for Y 4d, As 4s and As 4p. A shell may have gaps between its marks, so its centre is a mean and needn't be a level. Weight in a distant band can pull a mark far out, and the centre too.", "Densities of states are of both spins, and are converged to about 5%, except beside narrow peaks and in dips. Those at the Fermi level are averaged over about 0.1 eV, so beside a steep edge they take in its tail.", "The rest of the states lies in shells that aren't named, such as most elements' outer s, or in no orbital, as between the atoms. Most metals' empty p shells aren't projected on, so their neighbours' counts and shares take in part of that weight.", "The d shell of Y is wide enough to take in part of the neighbours' states, so its weight in the filled states and at the Fermi level can be too high.", "The remaining notes are on the crystal's structure and ground state.", "r²SCAN can give a metal moments that are too large, or that the real one lacks, and can choose the wrong order.", "r²SCAN's large moments on Mn made several metals' volumes over 5% too large in our tests."], "caution": "The crystal's structure or ground state is in some doubt; see the notes after the results.", "structure": {"cell": {"a": 7.491, "c": 3.803}, "sites": [["Y", "1a", 0, 0, 0], ["Mn", "3j", 0.537, 0.463, 0], ["Mn", "3k", 0.2045, 0.7955, 0.5], ["As", "1c", "1/3", "2/3", 0], ["As", "3k", 0.8233, 0.1767, 0.5]], "relaxed_in": "r²SCAN", "starting_structure": "a calculated one from the Alexandria database"}, "values": {"filled_shells": {"Y 4d": {"electrons_per_atom": 2.2, "centre_eV": null, "lower_mark_eV": null, "upper_mark_eV": -0.6}, "Mn 3d": {"electrons_per_atom": 5.6, "centre_eV": -3.18, "lower_mark_eV": -4.9, "upper_mark_eV": -1.2}, "As 4s": {"electrons_per_atom": 1.6, "centre_eV": -12.06, "lower_mark_eV": -13.0, "upper_mark_eV": -8.2}, "As 4p": {"electrons_per_atom": 4.2, "centre_eV": -4.14, "lower_mark_eV": -6.4, "upper_mark_eV": -1.4}}, "states_at_the_fermi_level_per_eV_per_atom": 0.39, "mean_states_per_eV_per_atom_in_ranges_from_the_fermi_level": {"−1.5 to 0 eV": 0.45, "−0.3 to 0 eV": 0.4, "0 to 0.3 eV": 0.44, "0 to 1.5 eV": 0.67}, "shares_at_the_fermi_level_percent": {"Mn 3d": 66, "As 4p": 11, "Y 4d": 7, "As 4s": 1, "the rest": 14}, "states_at_the_fermi_level_per_eV_per_atom_of_its_element": {"Y 4d": 0.3, "Mn 3d": 0.48, "As 4s": 0.014, "As 4p": 0.12}}, "ground_state": {"method": "r²SCAN", "program": "our DFT code", "energy_above_hull_meV_per_atom": 59, "magnetic_order": "ferrimagnetic"}, "notes_on_the_results": {"notes": ["Part of Y 4d lies far down, among the s bands, which pull its lower mark down to −9.6 eV, and can pull its centre too, which comes out at −3.28 eV, so neither is given as a value.", "Within 1.5 eV of the Fermi level the density of states, per eV and atom and averaged over about 0.1 eV, is highest (1.03) at the upper end of that range. Within 1.5 eV of the Fermi level it is lowest (0.32) at −0.60 eV.", "The remaining notes are on the crystal's structure and ground state.", "A non-collinear magnetic order, of which none was calculated, is likely to be lower.", "In its magnetic order, a distortion shifts atoms by up to 0.06 Å, which is averaged out in the structure that is given."]}, "run_times": {"this_property": ["Our DFT code, r²SCAN single point with density of states (11 atoms, 324 k-points, 1,700-point k-mesh for the density of states, spin-polarised): 1.9 min on 16 vCPUs (AMD EPYC)."]}}